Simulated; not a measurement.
{"step": "Ir(MeCp)(chd)* → Ir(cyclo[C(CH2)CHCHCHCH])(chd)* + H*", "covered_by": "CO*, 14 in the cell, or 7.7 a nm²", "abbreviations": {"MeCp": "methylcyclopentadienyl, C6H7", "chd": "1,3-cyclohexadiene, C6H8"}, "face": "Ir(211)", "about": "Part of a network of reactions for the thermal atomic layer deposition of Ir on itself. The slab was cut from the crystal at rev-vdW-DF2's lattice (a = 3.859 Å), and is 8.5 Å thick, with its lowest 50% of atoms held. It has (111) terraces three atoms wide, between (100) steps. In rev-vdW-DF2's tests of this slab with Cl, CO and an adatom, a finer k-mesh than the energies' moved an energy of adsorption by up to 0.008 eV (0.4%), a wider cell (where the site was the same) by 0.009 eV (0.5%), and more held layers by 0.02 eV (1.2%), where the percentages are of those energies' mean size.", "method": "Plane-wave PAW DFT in our DFT code. rev-vdW-DF2 made the structures and vibrations, from starts that learned potentials proposed, and r²SCAN+rVV10, optB88-vdW and RPBE are single points on those structures. optB88-vdW is close kin to rev-vdW-DF2, so their agreement shows little. RPBE has no dispersion, so it binds large fragments too weakly, to the slab and to each other. A star marks what is adsorbed. Energies are electronic, with no zero-point energy unless they say so. PET-MAD ran with D3 dispersion. The slab is Ir120, with its lowest 60 atoms held, in a cell of 1.82 nm² by 27.5 Å, with a dipole correction. Its k-mesh is 2×2 shifted for structures and 2×2 shifted for energies, which are extrapolated from a Gaussian smearing of 0.2 eV. Each energy had a search for lower electronic states. rev-vdW-DF2's also tested for a magnet, and the other methods have spin only where it found one. In a bond or a structure the slab's atoms are marked (s) and the layer's (l), and z is from the slab's highest atom under the layer alone. Atoms count as bonded within 1.22 times the sum of their covalent radii plus 0.1 Å, and hollows of different stacking aren't told apart. Wavenumbers are with the slab held still, so by the reduced mass the stretch of a bond to one of its atoms is too low, by up to about half where that atom is much the lighter. The layer is held still too, so the stretch of a heavy atom's bond to one of its light atoms can be several times too low. The layer's copies are spectators, and whatever the equation names is added to them. Every structure has that same count, which stay whole on the slab but are arranged anew, and its energy is taken against the layer alone, as its own search arranged it, which needn't be the lowest way. What is added can squeeze the spectators into the rest of a small cell, which can cost more than on a wide face at this coverage. Only a metal atom that is added, bare or in a complex, may bond to spectators, and not if one of its ligands is their like. Any other bond to one counts as another species, and so as another step. Whether such a layer would form, or last at a process's temperature, isn't tested here. Each reactant and product is at its lowest found, in a cell of its own with the whole layer. But Ir(MeCp)(chd)* was sought by landing the free molecule, so a lower form may lie behind a barrier. A path may pass through such a form, and the values still count from the given one.", "the_layer_alone_in_rev-vdW-DF2": {"copies_by_their_bonds": {"C to 1 Ir": 14}}, "search": "The learned potential PET-MAD began 18 scans and 40 guesses with the bonds half made, tried tops in 64 further arrangements of the spectators, and refined the lowest. DFT tried 2 of its lowest paths, and a lower one may exist. Moves between sites, of the spectators too, are taken to be faster than the step.", "known_errors": ["Against 15 barriers of small molecules on Ru, Rh, Ir and NiAl, derived from measurements (three are those of functionals that match molecular beams, one of them RPBE), the mean absolute error was 0.41 eV (46% of the mean size) in rev-vdW-DF2, 0.50 (55%) in r²SCAN+rVV10, 0.35 (39%) in optB88-vdW and 0.16 (18%) in RPBE. On average rev-vdW-DF2 put the 7 from the gas 0.56 eV (77%) too low, the 5 splittings on the surface 0.29 eV (31%) too low and the 3 recombinations 0.28 eV (22%) too high. In rev-vdW-DF2, 29 differences between them of over 0.2 eV (0.87 on average) were 58% off, and 86% had the right sign. So rev-vdW-DF2 missed our pass mark (0.2 eV and 25%, with differences under 50% off and 85% right in sign). RPBE met it. Trends between faces are barely tested. No measured case had a halogen, a precursor or a large ligand, or was on Mo or a silicide.", "In all 26 whole reactions that were checked against tabulated enthalpies (of metal halides, carbonyls and RuO₄), all four methods put the way from the gaseous precursor to the film too far uphill, by a mean 1.6 to 1.9 eV a molecule (47% to 57% of the mean size). Their spread doesn't show this error, and how it's shared among the steps is unknown.", "That check is of clean faces. Among spectators only two values were checked, water's binding among O on Ru and CO's barrier to burning among O on Rh (with 0.44 of a layer, against the measured 0.5), and the mean absolute error was 0.18 eV (20% of the mean size) in rev-vdW-DF2, 0.33 (37%) in r²SCAN+rVV10, 0.18 (21%) in optB88-vdW and 0.27 (30%) in RPBE. These are too few for a pass.", "A lower arrangement may exist. A fragment that is no step's reactant has seldom had such a start.", "Of 161 random states and tops on covered faces, a search twice as long from another seed found one lower by over 0.1 eV for 29 (18%), by 1.12 eV at most, and only a higher one for 25. It found one for 1 of the 2 that had none.", "In 14 random cases with no spin in the narrower cells, VASP's r²SCAN+rVV10 gave the saddles' heights over their two ends within 0.008 eV of this program's on average (1.0% of their mean size), and 0.04 eV at worst."], "outcome": "The top is a saddle that was converged on DFT's forces, with a negative curvature along its mode. DFT relaxations from its two sides gave the structures before and after it. Those could stop at 0.05 eV/Å, so either may be a shelf and no true minimum.", "top_above_the_reactants_eV": {"covered": {"r²SCAN+rVV10": 0.7, "optB88-vdW": 0.71, "RPBE": 0.79}, "clean": {"rev-vdW-DF2": 1.42, "r²SCAN+rVV10": 1.45, "optB88-vdW": 1.57, "RPBE": 1.5}}, "top_above_the_free_molecule_eV": {"covered": {"rev-vdW-DF2": -1.23, "r²SCAN+rVV10": -1.92, "optB88-vdW": -0.99, "RPBE": 4.18, "range": "6.10 eV, 293% of their mean size (0.93 eV without RPBE)", "signs": "differ, but only by RPBE's"}, "clean": {"rev-vdW-DF2": -3.49, "r²SCAN+rVV10": -4.14, "optB88-vdW": -3.21, "RPBE": -0.45}}, "rise_of_the_top_from_the_clean_face_eV": {"rev-vdW-DF2": 2.25, "r²SCAN+rVV10": 2.21, "optB88-vdW": 2.21, "RPBE": 4.63, "range": "2.42 eV, 86% of their mean size (0.04 eV without RPBE)", "signs": "agree"}, "rates": {"about": "By transition-state theory, at kT/h over the highest in free energy of the top and the two sides, with no tunnelling, diffusion or count of equivalent paths. Where two fragments meet, a constant is per site, and is to be multiplied by both coverages. The adsorbate's atoms vibrate harmonically on a rigid slab, with imaginary modes and those under 50 cm⁻¹ raised to that, which understates the entropy of what is loosely bound. They leave out the layer's own vibrations and the entropy of its arrangements. The products apart have no energy here, so no rise to them is counted.", "°C": [200, 300, 400], "forward": {"rev-vdW-DF2_zero_point_change_to_the_top_eV": -0.13, "rev-vdW-DF2_prefactor_over_the_top_at_300_°C_per_s": "2.6e+12", "log10_rate_constant_per_s": {"rev-vdW-DF2": [7.6, 8.4, 9.0], "r²SCAN+rVV10": [6.3, 7.4, 8.2], "optB88-vdW": [6.2, 7.3, 8.1], "RPBE": [5.3, 6.6, 7.5], "range": [2.3, 1.8, 1.5], "range_without_RPBE": [1.4, 1.1, 0.9]}}, "from_the_gas": {"about": "Of an ideal gas that is trapped at every collision, and then either leaves or takes this step, on 15 sites a nm². It assumes a free way to where the path begins, which may be a ready hole in the layer, so the real chance may be orders of magnitude lower.", "collisions_per_site_and_s_at_10_Pa": [4300.0, 3900.0, 3600.0], "log10_chance_per_collision_if_the_way_in_is_free": {"rev-vdW-DF2": [0.0, 0.0, 0.0], "r²SCAN+rVV10": [0.0, 0.0, 0.0], "optB88-vdW": [0.0, -0.1, -0.7], "RPBE": [-52.5, -44.8, -39.3], "range": [52.5, 44.8, 39.3], "range_without_RPBE": [0.0, 0.1, 0.7]}}}, "in_rev-vdW-DF2": {"apart": {"Ir(MeCp)(chd)*": "Ir to 5 Ir; C to 1 Ir (×7)"}, "along_the_path": {"before": {"eV_against_the_top_on_the_structures_mesh": -0.49, "parting_C2–H4_Å": 1.09, "bonded": "Ir to 5 Ir; C to 1 Ir (×6)"}, "top": {"eV_against_the_top_on_the_structures_mesh": 0.0, "parting_C2–H4_Å": 1.42, "bonded": "Ir to 5 Ir; C to 1 Ir (×7); H to 1 Ir"}, "after": {"eV_against_the_top_on_the_structures_mesh": -0.64, "parting_C2–H4_Å": 2.46, "bonded": "Ir to 5 Ir; C to 1 Ir (×7); H to 1 Ir"}}, "at_the_top": {"bonds_to_the_slab_Å": {"Ir1–Ir(s)": [2.59, 2.66, 2.76, 2.79, 2.91], "C2–Ir(s)": [2.37], "H4–Ir(s)": [1.66], "C6–Ir(s)": [2.16], "C9–Ir(s)": [2.13], "C11–Ir(s)": [2.21], "C13–Ir(s)": [2.23], "C15–Ir(s)": [2.15], "C27–Ir(s)": [2.18]}, "own_bonds_Å": {"C2–C6": 1.48, "Ir1–C7": 2.24, "C6–C7": 1.53, "C7–C9": 1.51, "C9–C11": 1.52, "C6–C13": 1.45, "C11–C13": 1.47, "Ir1–C17": 2.27, "C15–C17": 1.47, "Ir1–C19": 2.18, "C17–C19": 1.42, "C19–C21": 1.5, "C21–C24": 1.52, "C15–C27": 1.5, "C24–C27": 1.54}, "bader_charge_e": 0.08, "bader_charges_e": {"Ir1": 0.21, "C2": -0.1, "C6": -0.07, "C7": -0.11, "C9": -0.09, "C11": -0.09, "C13": -0.1, "C15": -0.1, "C17": -0.1, "C19": -0.09, "C21": 0.06, "C24": 0.04, "C27": -0.1}, "work_function_eV": {"the_layer_alone": 6.36, "with_it": 5.49}, "wavenumbers_cm-1": "727i 87 103 134 144 151 181 186 199 215 249 263 321 349 378 394 401 421 424 476 523 540 585 587 607 617 701 727 737 800 801 829 839 859 866 879 880 918 927 943 969 973 979 986 1026 1032 1034 1057 1064 1092 1122 1141 1147 1168 1199 1206 1216 1240 1268 1293 1293 1309 1326 1347 1364 1397 1404 1427 1440 1951 2906 2910 2936 2950 2964 2996 3004 3037 3056 3072 3085 3093 3094 3137", "to_the_nearest_spectators_Å": ["H4–C(l) 2.31", "H18–C(l) 2.31", "H25–C(l) 2.37"], "structure_Å": "Ir1 0.00 0.00 0.80; C2 3.65 1.20 2.15; H3 4.44 1.25 2.91; H4 4.72 1.63 1.34; H5 2.83 1.85 2.47; C6 3.28 -0.18 1.78; C7 1.88 -0.78 1.75; H8 1.57 -0.82 2.81; C9 2.15 -2.19 1.29; H10 1.36 -2.89 1.56; C11 3.57 -2.54 1.73; H12 3.69 -3.33 2.49; C13 4.23 -1.26 1.95; H14 5.17 -1.17 2.50; C15 -2.69 0.34 2.05; H16 -3.58 0.80 2.49; C17 -1.41 1.03 2.25; H18 -1.36 2.11 2.19; C19 -0.35 0.37 2.92; H20 0.46 1.01 3.29; C21 -0.72 -0.79 3.81; H22 0.17 -1.29 4.22; H23 -1.26 -0.36 4.68; C24 -1.60 -1.79 3.07; H25 -0.92 -2.46 2.53; H26 -2.15 -2.42 3.79; C27 -2.60 -1.15 2.09; H28 -3.59 -1.58 2.25; Ir(s) -0.53 1.38 -1.53; Ir(s) 0.01 -1.31 -1.51; Ir(s) 1.90 0.50 -0.88; Ir(s) -2.64 0.91 -0.03; Ir(s) -2.09 -1.67 0.04; Ir(s) 3.89 2.28 0.06; Ir(s) 4.31 -0.41 -0.11; Ir(s) 2.43 -2.19 -0.82; Ir(s) 4.82 -3.09 0.00; C(l) 4.29 3.91 1.35; C(l) -3.24 3.41 1.81; C(l) -1.70 -4.59 1.82"}}, "notes": ["The two faces' tops are bound in unlike ways, so their difference includes a change of path.", "In RPBE the reactant lies above the free molecule at this structure, so barriers and rates from that state mean little there."], "doubts": ["The barrier to getting through the layer from the gas has no estimate here, and may be what limits this step.", "Some of these results are doubtful; see the notes after them."], "notes_on_the_results": {"doubts": ["Ir(MeCp)(chd)* has a ring that lies on the surface, and holds its Ir by only one carbon, so it's well on the way to splitting.", "Ir(MeCp)(chd)* on the clean face has a ring that lies on the slab, and holds its Ir by only one carbon, so it's well on the way to splitting.", "In rev-vdW-DF2 1 of 4 starts of Ir(MeCp)(chd)* on the clean face didn't stay as they were. The lowest of those became Ir(chd)* + (MeCp)*, 0.50 eV above the given state, which may be short-lived."]}, "run_times": ["a search for a fragment's layers with the learned potential PET-MAD (196 atoms): 5,091 s on 16 vCPUs (AMD EPYC).", "anneals by molecular dynamics, and relaxations with a learned potential, and not DFT (148 atoms): 40 s on one shared H100.", "relaxations with a learned potential, and not DFT (148 atoms): 1 s on one shared H100.", "rev-vdW-DF2 relaxation of a slab in our DFT code, 4 runs (148 atoms): 504 to 1,521 s each on 16 vCPUs (AMD EPYC, Intel Xeon).", "rev-vdW-DF2 single point on a slab in our DFT code, with a search for lower electronic states, 4 runs (148 to 176 atoms): 121 to 638 s each on 16 vCPUs (AMD EPYC).", "a search for a fragment's poses with the learned potential PET-MAD (148 atoms): 3,500 s on 16 vCPUs (Intel Xeon).", "a search for a step's saddles with the learned potential PET-MAD, 2 runs (148 to 176 atoms): 1,125 to 2,075 s each on 16 vCPUs (AMD EPYC, Intel Xeon).", "a search for a fragment's poses among spectators with the learned potential PET-MAD (176 atoms): 3,000 s on 16 vCPUs (Intel Xeon).", "rev-vdW-DF2 search for a saddle and its ends in our DFT code, with the learned potential PET-MAD choosing the steps (176 atoms): 4,520 s on 16 vCPUs (Intel Xeon).", "r²SCAN+rVV10 single point on a slab in our DFT code, with a search for lower electronic states, 2 runs (148 to 176 atoms): 433 to 468 s each on 16 vCPUs (AMD EPYC, Intel Xeon).", "optB88-vdW single point on a slab in our DFT code, with a search for lower electronic states, 2 runs (148 to 176 atoms): 105 to 152 s each on 16 vCPUs (AMD EPYC, Intel Xeon).", "RPBE single point on a slab in our DFT code, with a search for lower electronic states, 2 runs (148 to 176 atoms): 102 to 118 s each on 16 vCPUs (Intel Xeon).", "rev-vdW-DF2 force constants of an adsorbate by finite differences in our DFT code, 5 runs (176 atoms): 1,210 to 2,780 s each on 16 vCPUs (AMD EPYC, Intel Xeon)."]}